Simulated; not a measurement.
{"formula": "ZrCo3B2", "space_group": "R-3m", "property": "surface energy and work function", "of": {"face": "(1 0 -1 1)", "terminations": ["Co, with 2 B at 0.71 Å beneath it as cut", "2 B, with Zr at 0.25 Å beneath it as cut"]}, "method": {"name": "r²SCAN on a slab", "program": "dft", "known_error": "In our r²SCAN tests, work functions were 0.2 eV too low on average and up to 0.7 (37 faces of 16 crystals), and five elements' mean surface energies within 21% of measurement; compounds' are untested."}, "notes": ["The slab has no spin, so any moment that Co would take up at the face is left out.", "The surface stress is rough: in our test on one face of a metal, it went from 0.8 to 1.9 N/m with the mesh and the thickness.", "The cut breaks 24.9 Zr–Co (2.72 to 2.98 Å), 18.7 Co–B (2.04 to 2.19 Å), 15.6 Co–Co (2.43 to 2.75 Å), 12.5 Zr–B (2.63 Å), 6.2 B–B (2.09 Å) and 3.1 Zr–Zr (3.06 Å) bonds per nm², for the two new faces together.", "The slab's two sides differ, so its energy and stress are their means, and any pair of numbers is in the order of the terminations.", "The slab is bare and stoichiometric. A learned potential (PET-OMat) chose its cut and starting positions, from which r²SCAN relaxed it, with its middle held. A reconstruction may have been missed, and no other thickness was tried.", "The remaining notes are on the crystal's structure and ground state.", "A measured crystal that otherwise matches it is reported with a distortion to a lower symmetry, which the calculated one lacks.", "r²SCAN puts the magnetic metals Cr, Fe and Co too low in energy beside many of their compounds, so one that has been made can seem unstable, most of all where that element is among its competing phases."], "structure": {"cell": {"a": 8.343, "c": 8.998}, "sites": [["Zr", "3a", 0, 0, 0], ["Zr", "6c", 0, 0, 0.3298], ["Co", "9d", 0.5, 0, 0.5], ["Co", "18h", 0.1659, 0.8341, 0.5274], ["B", "18f", 0.3746, 0, 0]], "relaxed_in": "r²SCAN", "starting_structure": "a measured one from the Crystallography Open Database", "slab": {"atoms": 36, "thickness_A": 11.3, "surface_cell": {"a": 5.67, "b": 5.67, "gamma": 94.6}}}, "values": {"mean_surface_energy_J_per_m2": 2.92, "work_function_eV": [4.49, 4.64], "mean_tensile_surface_stress_averaged_over_directions_N_per_m": 2.9, "outer_atoms_move_out_from_slab_middle_A": [{"Co": -0.25}, {"B": -0.15}]}, "ground_state": {"method": "r²SCAN", "program": "dft", "energy_above_hull_meV_per_atom": 47, "magnetic_order": "none"}, "notes_on_the_results": {"notes": ["Another cut of this face gives 2.91 J/m².", "The remaining notes are on the crystal's structure and ground state.", "The crystal's relaxation began in space group R-3 with 18 atoms in the primitive cell, and ended within 0.03 Å of the higher symmetry of space group R-3m."]}, "run_times": {"this_property": ["The learned potential PET-OMat, first guess at the structure, which DFT may not use (18 atoms): 9 s on 4 vCPUs (Intel Xeon).", "The learned potential PET-OMat, screening and relaxations of candidate slabs, 3 runs (at most 112 atoms): from 85 s (1 face) to 3.1 min (12 faces) on 16 vCPUs (AMD EPYC), summing to 7.1 min.", "r²SCAN relaxation in a fixed cell, 5 runs (cell with vacuum): from 53 s (36 atoms, 49 k-points, 5 steps) to 6.2 min (108 atoms, 20 k-points, 7 steps) on 16 vCPUs (Intel Xeon), summing to 16 min.", "r²SCAN single point, 10 runs: from 37 s (18 atoms, 1,280 k-points) to 2.9 min (36 atoms, 595 k-points) on 16 vCPUs, summing to 19 min.", "Together these used 11 vCPU-hours.", "These runs were for 5 cuts of its faces together."]}}